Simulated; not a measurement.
{"property": "core-level binding energies and their shifts (XPS)", "surface": "fluorinated monoclinic HfO₂(-111), with 18.3 F per nm²", "species": "N2H4 (hydrazine), adsorbed whole. 2 of its N are each bonded to 1 Hf of the surface. It donates 1 hydrogen bond. Within the slab 1 Hf–F bond opened.", "structure_from": "r²SCAN+rVV10 in our DFT code relaxed it, after a search with a learned potential. It's the lowest structure found in which the adsorbate stays whole, and its reactions, which may lead lower, weren't searched for. In that functional it lies at -1.70 eV from the clean slab and the free adsorbate.", "series": ["Core levels after adsorption of N2H4 on fluorinated crystalline oxides, changing the oxide", "Core levels after adsorption of N2H4 on monoclinic HfO₂(-111), changing how the surface is ended"], "slab": "The slab was cut from the bulk crystal, with 3 trilayers, of which the lowest is held. Some of the top layer's O were each exchanged for two F, at places that were sought with the learned potential PET-MAD and ranked in r²SCAN+rVV10. That layer is an oxyfluoride, with about a quarter of the F below the surface. Its back has the same ending, which is held too. Here its cell has 48 F, 36 Hf, 48 O, 2 N and 4 H in all, on 1.31 nm², which makes 0.76 of the added species per nm². The clean face is metastable, as a rearranged form of a slab of 132 atoms lies about 2.0 eV lower in r²SCAN+rVV10.", "definition": "A binding energy is the energy that takes one electron out of that atom's core shell, with the other electrons relaxed and the nuclei held, as in the main line of an X-ray photoelectron spectrum (XPS). It counts from the clean face's vacuum level, with the substrate's own lines held where they are on the clean face, as spectra are aligned in practice. A measured spectrum counts from the sample's Fermi level, and so lies several eV lower, so it's the distances between the lines here, the substrate's included, that compare with one. A shift is this line less the other, so that a positive one is a higher binding energy. Its initial-state part is the change in the depth of the shell's Kohn–Sham level without a hole, and its final-state part is the rest, which is negative where the hole is better screened. Satellites, multiplets and vibrations are left out.", "method": "Plane-wave PAW DFT in VASP 6.6.1, in r²SCAN, HSE06 and PBEsol, all on that one structure, with a cutoff of 450 eV, real-space projectors, Gaussian smearing of 0.05 eV, the Γ point, and the Coulomb kernel cut off across the vacuum. The PAW files are F, Hf_sv_GW, O, N_GW and H. Each energy is the difference of two self-consistent total energies, with and without the hole (ΔSCF). The hole is spherical and has no spin, and the rest of the core is frozen. The runs have no spin. The electron leaves the slab. Our own classical correction turns the thin slab, with a hole in every cell, into a thick solid with one hole. It treats the hole as a charge in a layered dielectric (after Komsa and Pasquarello, Phys. Rev. Lett. 110, 095505, 2013), whose permittivity is the slab's own answer to a field in r²SCAN. With a hole the bands' fillings are held, with few or no empty bands, so VASP's warnings of too few bands and of their order are expected. The energy is minimised until a step gains under 3 meV, or for at most 16 steps (twice, if those still gain over 30), in PBEsol from the ground state's orbitals, and then in each other functional from the last one's. That aims at the state which grows out of the ground state, though where the hole pulls an empty level down, electrons can drift into it. Charges are Bader's, from critic2, and count the hole's own. They're only a rough guide to a shift, since a hole makes its atom's basin swell, and the border between two atoms of one element moves easily. So a species' gain of Bader electrons overstates what the hole draws from the slab, most of all where its atom is bonded to the surface. A bond here is a distance within about 0.4 Å of the sum of two covalent radii.", "scale": "The calculation gives only differences, so each functional is made to match one measured line of each element, which no shift depends on: N 1s at 405.52 eV in NH3 gas (as given by Jana and Herbert, 2023); Hf 4f7/2 at 14.2 eV from the Fermi level in hafnium (as given by the X-Ray Data Booklet), with HSE06 made to match r²SCAN on HfCl4 gas instead; F 1s at 694.31 eV in HF gas (as given by Beach, 1985); O 1s at 539.9 eV in H2O gas (as given by Ozaki et al., 2016). ", "known_errors": "Our lab check was on OH, water and small molecules on oxides, half of them on TiO₂. r²SCAN missed 14 measured shifts between two lines of one element in one sample by 0.30 eV on average, or 11% of their mean size (HSE06 by 0.31 eV and PBEsol by 0.29 eV), and by 1.1 at most, and had the right sign in 14 of the 14 of 0.2 eV or more. It missed 4 distances between lines of unlike elements by 0.34 eV on average, or 0.16% (HSE06 by 0.26 eV and PBEsol by 0.53 eV), and by 0.5 at most. That met our own marks. It had no case like this one, with such a species on this sort of substrate, so these values' errors may be larger. A transition metal's own line in a compound is less sure: r²SCAN missed 6 measured shifts of Ti, Cr, Fe and Co between gases by 0.45 eV on average, or 18% (HSE06 by 0.30 eV). The scale of Hf is set in a metallic crystal, and carries over to other materials less well. On such scales r²SCAN's binding energies of gases were off from measurements by -0.1 to +0.1 eV for Sn, -1.2 to -0.3 eV for Ti, -1.1 to -0.3 eV for Cr, +0.3 to +0.4 eV for Fe and +0.2 to +0.9 eV for Co (at most 0.3%), and no other element was tested. A distance between such a line and another element's has that error too, and shifts between like compounds should be surer. On the molecules by which we chose the PAW files, r²SCAN's shifts differed on average from those of all-electron PySCF, whose whole core relaxes, by 0.04 eV for N (1%; 8 molecules; 0.02 eV in the final-state part alone), 0.04 eV for Hf (2%; 3 molecules; 0.25 eV in the final-state part alone), 0.03 eV for F (3%; 8 molecules; 0.01 eV in the final-state part alone) and 0.03 eV for O (2%; 8 molecules; 0.05 eV in the final-state part alone). In tests on a few insulators and semiconductors, a line moved by 0.03 eV on average and 0.16 at most with the holes twice as far apart, at the same coverage (21 holes, in PBEsol); by 0.03 eV on average and 0.10 at most with a thicker slab (9 holes, in PBEsol); by 0.01 eV on average and 0.08 at most with a finer k-mesh (15 holes, in PBEsol); by 0.03 eV on average and 0.13 at most with a cutoff of 600 eV and exact projectors (9 holes, in r²SCAN). Between our thin slabs of one compound, the distance of the substrate's own lines from each other varies by up to about 0.4 eV (0.7 in SrTiO₃). No shift of a surface species from a free molecule was checked against measurements, and such a one also has the error of the face's vacuum level. The lines are for this coverage, and include the field of the species in the other cells. In three PBEsol tests outside metals, a quarter of the coverage moved a line by 0.14 to 0.37 eV, or 14 to 27% of the species' change to the vacuum level. A line also depends on its structure: bonds 0.02 Å shorter moved one molecule's Hf 4f by 0.22 eV.", "substrate": {"about": "Its own lines are of a hole on one atom near the clean slab's middle, which is only 5 Å under its outermost atoms, moved by their initial-state shifts to the mean of that element's atoms there.", "binding_energy_eV": {"Hf 4f7/2": {"r²SCAN": 23.8, "HSE06": 23.9, "PBEsol": 23.3}, "O 1s": {"r²SCAN": 537.84, "HSE06": 537.95, "PBEsol": 537.83}}, "standard_deviation_of_those_atoms'_levels_in_r²SCAN_eV": {"Hf": 0.08, "O": 0.21}, "electronic_permittivity_in_the_slab's_middle_in_r²SCAN": 4.4, "change_of_the_vacuum_level_from_the_clean_face's_in_r²SCAN_eV": -1.01}, "lines": [{"line": "N 1s", "atom": "N1", "which_is": "N in N2H4, bonded to 2 H and N, and to Hf of the surface", "atoms_like_it_with_itself": 2, "bond_lengths_ang": {"H": [1.02, 1.02], "N": [1.45], "surface Hf": [2.42]}, "hydrogen_bonds": ["donated to F, 1.73 Å from the H"], "height_over_the_clean_face's_outermost_heavy_atom_ang": 0.1, "binding_energy_eV": {"r²SCAN": 407.82, "HSE06": 407.94, "PBEsol": 407.74}, "shifts": [{"from": "free N2H4's N bonded to 2 H and N", "eV": {"r²SCAN": 1.86, "HSE06": 1.94, "PBEsol": 1.74}, "initial-state_part_in_r²SCAN_eV": 3.73, "final-state_part_in_r²SCAN_eV": -1.87}], "in_r²SCAN": {"bader_charge_without_and_with_the_hole_e": [-0.89, -0.96], "species'_gain_of_bader_electrons_with_the_hole": 0.23, "correction_for_the_hole's_images_already_included_eV": 2.55}}, {"line": "Hf 4f7/2", "atom": "Hf2", "which_is": "surface Hf bonded to 3 O and 4 F, and to N of the species", "atoms_like_it_with_itself": 1, "bond_lengths_ang": {"O": [1.95, 2.04, 2.31], "F": [2.05, 2.06, 2.12, 2.35], "species N": [2.42]}, "height_over_the_clean_face's_outermost_heavy_atom_ang": -2.2, "binding_energy_eV": {"r²SCAN": 24.68, "HSE06": 24.81, "PBEsol": 24.13}, "shifts": [{"from": "the substrate's own line", "eV": {"r²SCAN": 0.88, "HSE06": 0.91, "PBEsol": 0.83}, "initial-state_part_in_r²SCAN_eV": 0.65, "final-state_part_in_r²SCAN_eV": 0.23}], "in_r²SCAN": {"bader_charge_without_and_with_the_hole_e": [2.7, 2.86], "correction_for_the_hole's_images_already_included_eV": 2.26}}, {"line": "F 1s", "atom": "F3", "which_is": "surface F bonded to Hf", "atoms_like_it_with_itself": 1, "bond_lengths_ang": {"Hf": [1.91]}, "height_over_the_clean_face's_outermost_heavy_atom_ang": -0.4, "binding_energy_eV": {"r²SCAN": 691.17, "HSE06": 691.17, "PBEsol": 691.08}, "in_r²SCAN": {"bader_charge_without_and_with_the_hole_e": [-0.68, 0.05], "correction_for_the_hole's_images_already_included_eV": 2.4}}, {"line": "Hf 4f7/2", "atom": "Hf4", "which_is": "surface Hf bonded to 5 F and 3 O, and to N of the species", "atoms_like_it_with_itself": 1, "bond_lengths_ang": {"F": [1.91, 2.16, 2.16, 2.22, 2.46], "O": [2.04, 2.28, 2.32], "species N": [2.57]}, "height_over_the_clean_face's_outermost_heavy_atom_ang": -1.6, "binding_energy_eV": {"r²SCAN": 24.82, "HSE06": 24.95, "PBEsol": 24.26}, "shifts": [{"from": "the substrate's own line", "eV": {"r²SCAN": 1.02, "HSE06": 1.05, "PBEsol": 0.97}, "initial-state_part_in_r²SCAN_eV": 0.69, "final-state_part_in_r²SCAN_eV": 0.33}], "in_r²SCAN": {"bader_charge_without_and_with_the_hole_e": [2.75, 2.92], "correction_for_the_hole's_images_already_included_eV": 2.33}}, {"line": "Hf 4f7/2", "atom": "Hf5", "which_is": "surface Hf bonded to 4 F and 4 O", "atoms_like_it_with_itself": 1, "bond_lengths_ang": {"F": [1.94, 2.13, 2.18, 2.25], "O": [2.06, 2.13, 2.18, 2.31]}, "height_over_the_clean_face's_outermost_heavy_atom_ang": -2.3, "binding_energy_eV": {"r²SCAN": 24.75, "HSE06": 24.86, "PBEsol": 24.19}, "shifts": [{"from": "the substrate's own line", "eV": {"r²SCAN": 0.95, "HSE06": 0.96, "PBEsol": 0.89}, "initial-state_part_in_r²SCAN_eV": 0.66, "final-state_part_in_r²SCAN_eV": 0.29}], "in_r²SCAN": {"bader_charge_without_and_with_the_hole_e": [2.73, 2.91], "correction_for_the_hole's_images_already_included_eV": 2.25}}], "agreement_of_the_functionals": {"shifts_whose_sign_they_agree_on": 4, "shifts_whose_sign_they_disagree_on": 0, "their_mean_span": "0.11 eV, or 10% of the shifts' mean size"}, "clean_face's_top_atoms'_binding_energies_in_r²SCAN_eV": ["F bonded to Hf, 0.0 Å deep: 690.96", "Hf bonded to 5 F and 3 O, 1.8 Å deep: 24.59", "F bonded to 2 Hf, 0.9 Å deep: 692.22", "F bonded to 3 Hf, 1.4 Å deep: 693.89", "Hf bonded to 5 F and 4 O, 2.1 Å deep: 25.17", "Hf bonded to 3 O and 4 F, 2.2 Å deep: 24.73", "Hf bonded to 3 F and 4 O, 2.7 Å deep: 24.60"], "structure": {"about": "In Å, with z along the outward normal. The atoms with lines are numbered, and the rest of the species and the slab's nearest atoms follow.", "cell_ang": [[11.87, 0.0, 0.0], [-4.945, 11.033, 0.0], [0.0, 0.0, 22.0]], "atoms": ["N1 0.00 0.00 0.00", "Hf2 0.52 -0.69 -2.26", "F3 -4.36 2.87 -0.54", "Hf4 0.89 2.96 -1.72", "Hf5 -1.93 1.64 -2.43", "N 0.64 1.29 0.22", "H 0.30 -0.68 0.70", "H -1.01 0.15 0.09", "H 1.60 1.11 0.50", "H 0.18 1.78 0.98", "F -2.38 0.77 -0.75", "Hf -5.21 3.02 -2.24", "F 1.35 3.77 -0.05", "O 0.07 1.20 -2.35", "O 0.44 -1.14 -4.26", "F -0.71 -2.19 -1.57", "F 2.03 -1.17 -0.94", "F 2.45 -0.21 -3.00", "O -1.63 -0.38 -3.05", "F -1.13 2.97 -0.97", "F 2.70 1.88 -1.23", "O -2.34 1.63 -4.57", "F -3.17 3.42 -2.70", "F 2.14 4.59 -2.55", "F -4.11 1.05 -2.50", "O 2.05 2.32 -3.58", "O -0.74 3.42 -3.30", "F 1.56 -2.77 -2.60", "F -0.12 5.20 -1.54", "F -6.41 1.49 -1.56", "O -5.62 4.93 -2.00", "F -5.04 -0.14 -0.07", "F -2.97 5.60 -1.24", "F -4.46 7.23 -0.09"]}, "run_times": ["the ground state of a slab in VASP, in PBEsol and then r²SCAN and then HSE06, with its answer to a field (138 atoms): 2,789 s on 16 vCPUs (AMD EPYC).", "a core hole of a slab in VASP, in PBEsol and then r²SCAN and then HSE06, 5 runs (138 atoms): 2,546 to 3,718 s each on 16 vCPUs (AMD EPYC, Intel Xeon)."]}